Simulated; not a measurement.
{"about": "The threshold displacement energy is the least kinetic energy that one atom of a crystal has to be given for a defect to be left behind. It decides which ions and electrons damage the crystal in plasma etching, ion implantation and electron microscopy, and it depends strongly on the direction of the kick.", "case": "O, bonded to 2 Si, in SiO2 (α-quartz structure), kicked in one direction (random direction 2, along [0.1 0.09 −0.19 1], 54° from pointing at a bonded neighbour)", "series": ["Displacing O, bonded to 2 Si, in SiO2 (α-quartz structure), as the kick's direction (indexed in hexagonal axes) changes", "Displacing an atom X, bonded to 2 A, in crystals AX2 of the α-quartz structure, with the kick's direction fixed (random direction 2, along [0.1 0.09 −0.19 1], 54° from pointing at a bonded neighbour), as the crystal changes"], "method": "Born–Oppenheimer molecular dynamics in r²SCAN, in VASP (plane waves to 400 eV, the PAW files Si_GW, O_GW_new, the Γ point alone, no spin, and Gaussian smearing of 0.1 eV), in a cell of 180 atoms at the lattice constants of r²SCAN. One atom of the relaxed crystal is given the kick, and our own velocity Verlet integrator moves the atoms on VASP's forces. Friction on the half of the atoms that lie farthest from the kick stands in for the rest of the crystal. A trajectory ends once every atom is back on a site of its own element, though not necessarily its first one, or once the damage has stopped changing. What is left is then relaxed, and counts as damage if an atom is still out of place and the cell lies over 0.5 eV above the perfect one. The kick is raised in strides of 20%, or more while no atom gets far, and the first stride that leaves damage is halved. Where an atom first went over 1.8 bonds and came back, at under two thirds of the threshold, the kicks 9.5% on either side are tried too.", "limits": "The nuclei are classical and start at rest, with no thermal or zero-point motion, which would blur the threshold. The electrons stay in their lowest state without spin, so excited states and doping play no part. The cell as a whole is neutral, though a vacancy and an interstitial in it can take opposite charges. Damage counts as lasting if it's still there at the end, however small the barrier to its healing, so much of it may not survive at room temperature. A stronger kick doesn't always leave more damage, and a narrow window of damage can be missed between the kicks that were tried, or below them.", "tests_of_the_method": "The cell's size, the friction and the rules for ending a trajectory were tested without DFT, on 180 thresholds in eight classical models of Si, diamond, SiC, GaN, CdTe, quartz and MgO, against longer runs in cells of about 4,000 atoms with no friction, and with the damage relaxed in both. Of the thresholds for any damage, 60% were the same and 86% within 20%, but 8% differed by over a factor of 1.5, and those for a vacancy and an interstitial did about as well. In the same models a search in steps of 9.5% found a lower window of damage in a tenth of the cases, a median 30% lower. The PAW files' errors at short range are from two free atoms' energy in r²SCAN, in VASP at 400 eV, less that with all electrons, in PySCF. Of 24 relaxed vacancy–interstitial pairs that were drawn at random (in Al2O3, AlN, GaAs, Ge, MgO, Si3N4, SiC, SiGe, SiO2), and run for 0.5 ps at about 250 K, 24 lasted. ", "lab_check": "In oxides this method missed its check against measurements. It sets r²SCAN's least threshold for a vacancy and an interstitial, over 10 to 16 directions, against one study's least threshold for each atom, as measured by irradiation with electrons: Al in Al2O3, 16.4 against 18 eV (−9%, Radiation Effects 74, 181 (1983)); O in Al2O3, 21.6 against 76 eV (−72%, Radiation Effects 74, 181 (1983)); O in MgO, 19.7 against 49 eV (−60%, J. Chem. Phys. 90, 807 (1989)). Other measurements for O in Al2O3 run from 40 to 90 eV. The median error is 60%, against a pass mark of 25%. Of the 3 pairs whose measured values differ by a factor of 1.5 or more, 3 are in the right order, against a mark of 80%, and the error in their log ratios is 81% of those ratios' size, against a mark of 50%. That is 3 of the 6 atoms that were planned, and the rest were left out for their cost and their little use in chips. Our damage may be among any element and has to last only a picosecond or less, whereas a measurement is put down to one element, and sees only defects that last far longer. The cause of the miss isn't known. These lowest pairs were each run for 0.5 ps at about 280 K and at 890 K. That of O in Al2O3 healed in one of its two runs, but the next lowest, at 23.7 eV, lasted, as did the other two.", "crystal_in_r²SCAN": {"name": "SiO2 (α-quartz structure)", "axes_in_which_directions_are_indexed_Å": {"a": [4.908, 0.0, 0.0], "b": [-2.454, 4.25, 0.0], "c": [0.0, 0.0, 5.402]}, "volume_per_atom_Å³": 12.52, "masses_Da": {"Si": 28.08, "O": 16.0}, "shortest_distance_between_the_supercell's_images_Å": 14.1, "the_struck_atom's_bonds_Å": {"Si": [1.62, 1.62]}, "the_struck_atom's_Bader_charge": -1.61, "mean_Bader_charges": {"Si": 3.23, "O": -1.62}}, "direction": {"name": "random direction 2, along [0.1 0.09 −0.19 1], 54° from pointing at a bonded neighbour", "unit_vector": [0.135, 0.216, 0.967], "atoms_near_its_line": [{"element": "Si", "ahead_Å": 0.98, "aside_Å": 1.29}]}, "threshold_displacement_energy_in_r²SCAN": {"for_any_lasting_damage": {"eV": 15.0, "between_eV": [14.3, 15.7]}, "for_a_vacancy_and_an_interstitial": {"eV": 15.0, "between_eV": [14.3, 15.7]}, "about": "Each is the middle of the two kicks that it lies between. The second needs an empty site: one that is left over when as many sites as possible are each given an atom of their own, within 0.8 of their shortest bond, or 0.65 for an atom of another element that has a nearer site. In this open network, an atom with up to four neighbours also fills its first site while it keeps half of them, and has no bond to its own element. And a left-over site with up to four neighbours counts as empty only if the changes in all the atoms' coordination numbers, taken without sign and with 2 more for each bond between anions, add up to more than its own number of neighbours. Otherwise the network is taken to have only switched bonds. The second is usually sought up to three times the first, or 153 eV. The first also counts switched bonds and swapped atoms, if they cost over 0.5 eV. Either counts damage among any of the crystal's elements, and not only the struck one."}, "kicks_tried_in_r²SCAN": [{"kick_eV": 11.9, "outcome": "no damage: the crystal healed", "farthest_move_of_the_struck_atom_Å": 1.73, "most_kinetic_energy_of_another_atom_eV": 0.8, "fs": 78, "steps": 41, "drift_in_energy_as_percent_of_the_kick": 1.6}, {"kick_eV": 14.3, "outcome": "no damage: the crystal healed", "farthest_move_of_the_struck_atom_Å": 2.13, "most_kinetic_energy_of_another_atom_eV": 2.1, "fs": 137, "steps": 64, "drift_in_energy_as_percent_of_the_kick": 1.8}, {"kick_eV": 15.7, "outcome": "damage (empty sites: 1 O; atoms between sites or sharing one: 2 O)", "farthest_move_of_the_struck_atom_Å": 3.49, "most_kinetic_energy_of_another_atom_eV": 0.9, "stored_energy_eV": 7.83, "fs": 284, "steps": 94, "drift_in_energy_as_percent_of_the_kick": 1.8}, {"kick_eV": 17.2, "outcome": "damage (empty sites: 1 O; atoms between sites or sharing one: 2 O)", "farthest_move_of_the_struck_atom_Å": 3.44, "most_kinetic_energy_of_another_atom_eV": 1.9, "stored_energy_eV": 7.85, "fs": 216, "steps": 77, "drift_in_energy_as_percent_of_the_kick": 2.2}], "course_of_the_weakest_damaging_kick_in_r²SCAN": {"kick_eV": 15.7, "columns": ["fs", "the struck atom's distance from its site, Å", "its kinetic energy, eV", "the cell's potential energy, eV"], "rows": [[2.45, 0.33, 13.99, 1.73], [4.09, 0.54, 12.02, 3.58], [5.8, 0.73, 10.51, 4.76], [8.6, 1.02, 9.01, 5.75], [12.76, 1.4, 6.33, 8.14], [18.91, 1.83, 3.19, 10.52], [27.39, 2.22, 1.13, 11.92], [41.02, 2.52, 0.35, 13.04], [62.54, 3.02, 0.53, 11.14], [92.5, 3.29, 0.24, 11.84], [141.25, 3.24, 0.05, 11.02], [208.75, 3.1, 0.22, 10.76]], "highest_potential_energy": {"eV": 13.08, "as_percent_of_the_kick": 83, "fs": 44.4, "the_struck_atom's_distance_from_its_site_Å": 2.58}, "most_kinetic_energy_of_another_atom": {"element": "O", "eV": 0.95, "fs": 32.0}, "closest_approaches_Å": {"O–O": 1.37, "O–Si": 1.39, "Si–Si": 2.26}, "error_of_the_PAW_files_for_two_free_atoms_that_close_as_percent_of_the_kick": {"O–O": 0.2, "O–Si": 0.6}}, "what_it_leaves_in_r²SCAN": {"kick_eV": 15.7, "the_struck_atom_ends": "sharing a site of O with an atom of O, 3.0 Å from its start", "empty_sites": [{"element": "O", "from_the_struck_atom's_site_Å": 0.0}], "atoms_out_of_place": 2, "those_atoms": [{"atom": "the struck O (number 3)", "moved_Å": 2.98, "nearest_site": "O", "from_that_site_Å": 0.66, "from_the_nearest_empty_site_or_its_periodic_image_Å": 2.98, "shares_that_site_with_number": 62, "neighbours_Å": [["O", 1.46], ["Si", 1.66]]}, {"atom": "another O (number 62)", "moved_Å": 0.85, "nearest_site": "O", "from_that_site_Å": 0.85, "from_the_nearest_empty_site_or_its_periodic_image_Å": 3.93, "shares_that_site_with_number": 3, "neighbours_Å": [["O", 1.46], ["Si", 1.65]]}], "atoms_that_took_a_like_atom's_site": 0, "stored_energy_eV": 7.83, "stored_as_percent_of_the_kick": 50}, "energies_by_method": {"about": "Single points in VASP, without spin, on the r²SCAN structures from the kick of 15.7 eV, each less the perfect cell's energy in the same method. They show how far the methods agree on the energies behind the threshold, and aren't thresholds themselves.", "potential_energy_of_its_highest_frame": {"r²SCAN": {"eV": 13.08}, "PBEsol": {"eV": 11.94, "percent_over_r²SCAN": -8.7}, "RPBE": {"eV": 11.9, "percent_over_r²SCAN": -9.0}, "HSE06": {"eV": 13.33, "percent_over_r²SCAN": 2.0}, "with_other_settings": {"r²SCAN on four k-points": {"eV": 13.08, "percent_over_r²SCAN": 0.0}, "r²SCAN at 900 eV, with the PAW files Si_GW, O_h_GW": {"eV": 13.11, "percent_over_r²SCAN": 0.3}}, "the_methods_agree_on_its_sign": true}, "energy_stored_in_the_relaxed_damage": {"r²SCAN": {"eV": 7.83}, "PBEsol": {"eV": 7.57, "percent_over_r²SCAN": -3.3}, "RPBE": {"eV": 7.64, "percent_over_r²SCAN": -2.4}, "HSE06": {"eV": 8.07, "percent_over_r²SCAN": 3.1}, "with_other_settings": {"r²SCAN on four k-points": {"eV": 7.83, "percent_over_r²SCAN": 0.1}, "r²SCAN at 900 eV, with the PAW files Si_GW, O_h_GW": {"eV": 8.07, "percent_over_r²SCAN": 3.1}}, "the_methods_agree_on_its_sign": true}, "spin": "In r²SCAN, a start from parallel moments on the atoms around the damage finds no lower state with spin."}, "projectiles_from_r²SCAN's_threshold_for_any_damage": {"about": "The least energy with which each could hand a free atom of this element 15.0 eV, in one head-on collision. These aren't a real ion's thresholds: it loses energy on its way in and pushes on several atoms at once, but in a compound can hand on more by way of another element's atom.", "ions_eV": {"H": 67.3, "He": 23.4, "B": 15.6, "F": 15.1, "Ar": 18.4, "As": 25.9, "Xe": 38.7}, "electron_keV": 99.7}, "structures": {"about": "Lengths are in Å, positions are Cartesian, and atoms are counted from 0.", "primitive_cell": {"symbols": ["Si", "Si", "Si", "O", "O", "O", "O", "O", "O"], "cell": [[4.9076, 0.0, 0.0], [-2.4538, 4.2501, 0.0], [0.0, 0.0, 5.4025]], "positions": [[2.2936, 0.0, 3.6016], [3.7608, 1.9863, 1.8008], [1.307, 2.2638, 0.0], [-1.0976, 3.095, 2.9776], [0.3223, 1.752, 1.1768], [0.7753, 3.6532, 4.7784], [3.2291, 0.5969, 2.4248], [1.3562, 1.1551, 4.2256], [2.7761, 2.4981, 0.624]]}, "struck_atom_of_the_primitive_cell": 3, "supercell_in_primitive_vectors": [[-1, -3, 1], [3, 1, -1], [0, 2, 2]], "struck_atom_of_the_supercell": {"number": 3, "starts_at": [3.805, -5.407, 8.384]}, "supercell_after_the_kick_of_15.7_eV": {"symbols": ["Si", "Si", "Si", "O", "O", "O", "O", "O", "O", "Si", "Si", "Si", "O", "O", "O", "O", "O", "O", "Si", "Si", "Si", "O", "O", "O", "O", "O", "O", "Si", "Si", "Si", "O", "O", "O", "O", "O", "O", "Si", "Si", "Si", "O", "O", "O", "O", "O", "O", "Si", "Si", "Si", "O", "O", "O", "O", "O", "O", "Si", "Si", "Si", "O", "O", "O", "O", "O", "O", "Si", "Si", "Si", "O", "O", "O", "O", "O", "O", "Si", "Si", "Si", "O", "O", "O", "O", "O", "O", "Si", "Si", "Si", "O", "O", "O", "O", "O", "O", "Si", "Si", "Si", "O", "O", "O", "O", "O", "O", "Si", "Si", "Si", "O", "O", "O", "O", "O", "O", "Si", "Si", "Si", "O", "O", "O", "O", "O", "O", "Si", "Si", "Si", "O", "O", "O", "O", "O", "O", "Si", "Si", "Si", "O", "O", "O", "O", "O", "O", "Si", "Si", "Si", "O", "O", "O", "O", "O", "O", "Si", "Si", "Si", "O", "O", "O", "O", "O", "O", "Si", "Si", "Si", "O", "O", "O", "O", "O", "O", "Si", "Si", "Si", "O", "O", "O", "O", "O", "O", "Si", "Si", "Si", "O", "O", "O", "O", "O", "O"], "cell": [[2.4538, -12.7503, 5.4025], [12.269, 4.2501, -5.4025], [-4.9076, 8.5002, 10.8049]], "positions": [[7.24, -8.58, 8.96], [8.65, -6.57, 7.21], [6.22, -6.21, 5.41], [3.43, -5.99, 11.29], [5.25, -6.61, 6.63], [5.72, -5.0, 10.1], [8.12, -8.0, 7.73], [6.31, -7.43, 9.61], [7.72, -6.01, 6.0], [4.7, -4.48, 8.92], [6.11, -2.26, 7.22], [3.66, -1.99, 5.42], [1.31, -1.14, 8.33], [2.64, -2.58, 6.54], [3.29, -0.8, 10.06], [5.59, -3.65, 7.84], [3.69, -3.4, 9.64], [5.07, -1.67, 6.13], [4.85, -4.26, 14.48], [6.2, -2.25, 12.59], [3.73, -2.2, 10.74], [1.31, -1.13, 13.69], [2.74, -2.56, 11.97], [3.15, -0.65, 15.56], [5.78, -3.63, 13.33], [3.83, -3.15, 15.04], [5.23, -1.99, 11.33], [2.24, -0.02, 3.57], [3.78, 1.91, 1.81], [1.33, 2.22, 0.0], [-1.0, 3.29, 2.91], [0.32, 1.79, 1.19], [0.76, 3.67, 4.84], [3.26, 0.52, 2.42], [1.34, 1.2, 4.13], [2.81, 2.43, 0.62], [2.32, -0.07, 9.0], [3.74, 1.99, 7.21], [1.3, 2.25, 5.37], [-1.0, 3.09, 8.3], [0.31, 1.66, 6.5], [0.86, 3.61, 10.12], [3.24, 0.6, 7.84], [1.42, 1.06, 9.72], [2.76, 2.47, 6.02], [2.24, 0.0, 14.4], [3.77, 2.02, 12.65], [1.36, 2.25, 10.81], [-1.11, 3.15, 13.77], [0.37, 1.8, 12.01], [0.82, 3.67, 15.54], [3.2, 0.64, 13.26], [1.3, 1.13, 15.08], [2.83, 2.52, 11.43], [-0.05, 4.23, 8.93], [1.65, 6.15, 7.27], [-1.49, 6.54, 5.44], [-3.55, 7.25, 8.46], [-2.52, 5.84, 6.44], [-1.59, 7.87, 10.12], [0.94, 4.8, 7.78], [-1.02, 5.37, 9.55], [-0.32, 6.98, 6.52], [-0.14, 4.28, 14.39], [1.35, 6.22, 12.56], [-1.08, 6.47, 10.74], [-3.58, 7.34, 13.7], [-2.07, 5.98, 11.94], [-1.82, 7.89, 15.62], [0.8, 4.85, 13.2], [-1.07, 5.44, 15.03], [0.41, 6.68, 11.33], [9.65, -4.22, 3.63], [11.14, -2.29, 1.81], [8.72, -2.01, -0.01], [6.23, -1.14, 2.91], [7.75, -2.52, 1.19], [8.02, -0.56, 4.79], [10.64, -3.68, 2.46], [8.74, -3.02, 4.2], [10.23, -1.88, 0.53], [9.51, -4.34, 9.08], [10.88, -2.29, 7.27], [8.53, -1.96, 5.4], [6.32, -1.15, 8.38], [7.5, -2.58, 6.47], [8.21, -0.64, 10.17], [10.34, -3.69, 7.85], [8.54, -3.21, 9.72], [9.88, -1.61, 6.2], [7.13, 0.03, 3.58], [8.63, 2.02, 1.79], [6.2, 2.24, -0.01], [3.83, 3.0, 3.0], [5.25, 1.68, 1.18], [5.77, 3.65, 4.73], [8.08, 0.64, 2.43], [6.18, 1.16, 4.23], [7.66, 2.55, 0.61], [7.23, 0.0, 9.05], [8.66, 2.09, 7.28], [6.22, 2.26, 5.41], [3.77, 3.12, 8.36], [5.23, 1.79, 6.6], [5.67, 3.63, 10.14], [8.15, 0.7, 7.93], [6.26, 1.1, 9.74], [7.68, 2.5, 6.05], [7.11, 0.06, 14.36], [8.68, 2.11, 12.62], [6.21, 2.28, 10.84], [3.78, 3.14, 13.82], [5.25, 1.81, 12.06], [5.62, 3.69, 15.66], [8.11, 0.75, 13.29], [6.18, 1.19, 15.05], [7.68, 2.59, 11.44], [4.75, 4.26, 8.96], [6.31, 6.2, 7.18], [3.92, 6.44, 5.37], [1.59, 7.24, 8.45], [3.14, 5.89, 6.69], [3.32, 7.95, 10.29], [5.71, 4.83, 7.79], [3.81, 5.43, 9.58], [5.42, 6.74, 5.92], [14.63, -4.12, 3.67], [16.16, -1.96, 2.04], [13.68, -1.87, 0.17], [10.98, -1.12, 2.92], [12.66, -2.44, 1.31], [12.77, -0.58, 4.76], [15.63, -3.36, 2.66], [13.65, -3.02, 4.32], [15.06, -1.46, 0.93], [11.88, 0.05, 3.57], [13.46, 2.0, 1.77], [11.06, 2.25, -0.05], [8.7, 3.12, 2.97], [10.08, 1.73, 1.14], [10.59, 3.71, 4.76], [12.86, 0.65, 2.43], [10.94, 1.19, 4.22], [12.5, 2.57, 0.6], [12.1, -0.05, 9.01], [13.53, 1.97, 7.15], [11.06, 2.3, 5.4], [8.68, 3.24, 8.42], [10.14, 1.89, 6.66], [10.7, 3.61, 10.12], [12.93, 0.62, 7.81], [11.14, 1.05, 9.7], [12.59, 2.43, 5.91], [9.65, 4.28, 3.57], [11.14, 6.22, 1.74], [8.64, 6.54, 0.03], [6.16, 7.21, 3.06], [7.7, 6.02, 1.24], [8.08, 7.89, 4.82], [10.58, 4.85, 2.38], [8.71, 5.44, 4.19], [10.13, 6.77, 0.59], [9.72, 4.32, 9.05], [11.15, 6.28, 7.19], [8.7, 6.51, 5.4], [6.35, 7.3, 8.37], [7.8, 5.94, 6.62], [8.15, 7.95, 10.27], [10.61, 4.9, 7.82], [8.95, 5.5, 9.83], [10.2, 6.76, 5.96], [7.26, 8.48, 9.02], [8.72, 10.43, 7.16], [6.21, 10.71, 5.42], [3.68, 11.74, 8.24], [5.27, 10.34, 6.68], [5.57, 12.1, 10.09], [8.23, 9.06, 7.86], [6.27, 9.62, 9.6], [7.73, 10.85, 5.95]]}}, "run_times": ["r²SCAN relaxation of the crystal's own cell in VASP (9 atoms): 445 s on 16 vCPUs (AMD EPYC).", "r²SCAN relaxation in VASP (180 atoms): 1,150 s on 32 vCPUs (AMD EPYC).", "a leg of a r²SCAN trajectory in VASP, 8 runs (180 atoms): 1,037 to 3,805 s each on 32 vCPUs (AMD EPYC, Intel Xeon).", "r²SCAN relaxation after a trajectory, in VASP, 2 runs (180 atoms): 819 to 973 s each on 32 vCPUs (AMD EPYC).", "single points in VASP (r²SCAN, PBEsol, RPBE), 3 runs (180 atoms): 248 to 288 s each on 32 vCPUs (AMD EPYC, Intel Xeon).", "single point in VASP (r²SCAN), 7 runs (180 atoms): 344 to 905 s each on 32 vCPUs (AMD EPYC, Intel Xeon).", "single points in VASP (r²SCAN, HSE06), 3 runs (180 atoms): 1,260 to 1,849 s each on 32 vCPUs (AMD EPYC, Intel Xeon).", "r²SCAN single point in VASP, with Bader's charges by critic2 (180 atoms): 228 s on 32 vCPUs (Intel Xeon)."]}